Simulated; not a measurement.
{"property": "capture of carriers at a defect's level", "host": "rutile TiO₂", "formula": "TiO2", "space_group": "P4_2/mnm", "defect": "Ni on a site of Ti", "symbol": "Ni_Ti", "level": "(+1/0)", "series": ["Capture at the levels of Ni_Ti in rutile TiO₂", "Capture at the (+1/0) level of Ni_Ti in rutile TiO₂, alone and with a neighbouring defect", "Capture at the (+1/0) level of defects on a site of Ti in rutile TiO₂", "Capture at the (+1/0) level of Ni on a cation's site, in several hosts"], "method": "Every value is calculated by DFT, and not measured, in our plane-wave PAW DFT code. Each is under its method's name: the screened hybrid HSE06; DD-r²SCAN, which is r²SCAN with a share of 1/ε∞ = 0.143 of unscreened exact exchange; the middle-range hybrid HISS; or plain r²SCAN, whose gap is too narrow. The cell has 144 sites, on r²SCAN's lattice, with one mean-value k-point and smooth cutoffs centred on 510 eV (HSE06 and HISS) and 540 eV (DD-r²SCAN and r²SCAN). Each charge's start came from a search of many sites, shapes and spins in r²SCAN and HSE06. HSE06 relaxed those starts. To find two states that a downhill path joins, one charge's structure is then given the other charge and relaxed. Each method relaxed both states at those spins, and followed each along the line through the minima, with closed shells kept unpolarised. Lower electronic states were searched for at both minima's structures, and not at the other points. The points take a looser SCF tolerance than the default, which moved a test's energy by under 0.2 meV. Where the carrier leaves its orbital on the defect, the difference of the two curves is extended as a straight line. Levels have Kumagai and Oba's correction (Phys. Rev. B 89, 195205), and count from that method's own band edges. The ions beyond the cell are added, as a second vibration that a point charge displaces, to the relaxation energies, Huang–Rhys factors, light, barriers and cross-sections. Cross-sections follow Alkauskas, Yan and Van de Walle (Phys. Rev. B 90, 075202), on each method's anharmonic curves. All take HSE06's electron–phonon coupling with the bands within 26 meV of the edge, uncorrected for the cell's charge, and a point charge's Sommerfeld factor at HSE06's harmonic mean mass. That analysis is by our own code. There is no spin–orbit coupling, dispersion term, vibrational entropy or narrowing of the gap by vibrations.", "lab_check": {"result": "This kind missed most of the marks that were set before it was compared with measurements. Only its levels passed. The figures are HSE06's, mostly for Si, Ge and GaN, and no gate oxide or silicon nitride was checked.", "levels": "Passed in HSE06 and DD-r²SCAN, and missed in the other two. 55 of 57 were found, and missed by 0.13 eV on average (10% of the gap), and by up to 0.67. DD-r²SCAN's missed by 0.13, HISS's by 0.18 and r²SCAN's by 0.28. Differences within a host missed by 0.14 eV, which is 90% of their mean size, though those over 0.2 eV had the right sign in 93% of pairs. The only three in oxides (Ga₂O₃ and ZnO) were all about 0.4 eV too shallow (34 to 71% of their depth). HSE06's gaps of GaN and AlN are 8% too narrow, and the other hybrids' 5 to 16% too wide. Oxides' gaps may be further off.", "relaxation_energies": "Missed. 20 were too large by 0.17 eV on average (53% of the measured mean), as an offset and not a factor, and the other hybrids' were larger still. In GaN about 0.07 eV of that comes from how the measured ones are defined. Changes within a host were good to 28%, and those over 0.1 eV had the right sign in 96% of pairs. Ten phonon energies were 37% too low, largely as they leave out the ions beyond the cell.", "light": "Missed. All 16 energies were too low, by 0.45 eV on average (17%; DD-r²SCAN's missed by 12% and HISS's by 11%) and by up to 1.3 in ZnO, though changes over 0.2 eV within a host all had the right sign. Ten widths in GaN were within 11% on average, but their order was unreliable.", "cross_sections": "Missed badly. 30 of 44 got a value. The 16 that release under three times their relaxation energy were off by a median factor of 10, and by up to 10⁵. The other 14 were off by a median factor of about 6,000, and by up to 10¹⁰ or more, nearly all too low, as were all 7 at attractive centres.", "barriers": "Missed. The cross-sections' own had a value for only 11, which missed by 0.02 eV on average, or as much as their size. Of the 16 classical barriers on the curves, 8 were under 0.1 eV, and the rest were 0.12 to 2.3 eV. So a high barrier or a small cross-section here doesn't show that the real capture is slow."}, "known_error": "A random sample, of 69 levels of 25 defects, was repeated in HSE06 in a cell about twice as large, at one k-point. In gaps over 2 eV the levels moved by 0.3% of the gap on average, the relaxation energies by 1.5% of their mean and the barriers by 5% of theirs. In narrower gaps those were 1.3%, 7% and 27%, the last mostly in a few cases. Cross-sections typically moved under twofold, but at worst by over 10⁵ (in Ge). By the later, fuller set of those repeats, about one in nine distances between the minima, and one in seven Huang–Rhys factors, moved by 10% or more. Searching 26 crossings in all coordinates changed their barriers by about 20% of their mean, and lowered 5 by over 0.1 eV. In a small cell, VASP's HSE06 repeated 172 sums of the two relaxation energies to 0.3% of their mean in the wider gaps, and to 0.5% in the narrower. In one more it ended in another electronic state, and was 55% higher. A barrier that rests on an extended curve is rough. Searching 47 defects again, with three times the random moves, found a state that was over 0.1 eV lower at 5 of their 154 stable charges (3%), all in oxides.", "definitions": "Q is the mass-weighted distance along the straight line from the higher charge's minimum (x = 0) to the lower's (x = 1). A charge's relaxation energy is its energy at the other's structure above its own minimum. Its phonon energy is from the cell's curvature along Q about that minimum, and its Huang–Rhys factor counts the phonons in its relaxation. A barrier on the curves is the least classical energy at which the two states meet, with the carrier at its band's edge. Tunnelling or a crossing off the line can make a real activation energy far lower, and a repulsive centre's field adds to it. Marcus's is (released − λ)²/4λ, for the mean relaxation energy λ, where the two are within twofold. A capture is inverted if it releases more than the final charge's relaxation energy. Light's energies are vertical ones, between the level and that band's edge. They're given where they lie in the gap and both charges keep the carrier on the defect, and don't show that it glows. A width is at half height, for a Gaussian. It takes one vibration along the line for all those in the cell, and so is narrower than they would give wherever soft and stiff ones both take part. A cross-section is for direct capture by many phonons alone, into one final structure, and is the coefficient over √(3kT/m), with the density-of-states mass. It leaves out capture through excited or hydrogen-like states, other vibrations, Auger capture and light, so a real one can be far larger. The carrier is taken to be in its band, though many oxides trap holes by themselves. A host's atom between the sites, with an empty site beside it, has sometimes just swung aside by about 1 Å, with its bonds whole. A small v is a vacancy.", "notes_with_values_in_HSE06_unless_they_name_another_method": ["This host has a very soft polar vibration, so its values depend more than most on the cell and the lattice.", "In this host HSE06 traps a hole with no defect, about 0.23 eV from its band's edge, and an electron about 0.21 eV from its own. So a defect binds one only by as much as its level is deeper than that.", "Some of these results are doubtful; see the notes after them."], "band_gap_eV": {"HSE06": 3.42, "DD-r²SCAN": 3.47, "HISS": 4.16, "r²SCAN": 2.22}, "level_above_valence_band_eV": {"HSE06": 0.39, "DD-r²SCAN": 0.46, "HISS": 0.87}, "distance_between_the_minima_u½Å": {"HSE06": 3.2, "DD-r²SCAN": 3.26, "HISS": 2.91}, "longest_move_of_an_atom_Å": {"HSE06": 0.3, "DD-r²SCAN": 0.28, "HISS": 0.25}, "part_of_each_relaxation_energy_from_ions_beyond_the_cell_eV": 0.26, "states": [{"charge": 1, "net_spin_μB": 1, "structure_in_HSE06": "One Ni lies on a 6-fold site of Ti, with 6 O at 1.85 to 1.89 Å.", "relaxation_is_a_rough_one_from_an_extended_curve_in": "HSE06, DD-r²SCAN and HISS", "relaxation_energy_eV": {"HSE06": 1.11, "DD-r²SCAN": 1.08, "HISS": 1.36}, "phonon_energy_meV": {"HSE06": 30, "DD-r²SCAN": 29, "HISS": 34}, "Huang_Rhys_factor": {"HSE06": 31.0, "DD-r²SCAN": 31.0, "HISS": 35.0}}, {"charge": 0, "net_spin_μB": 0, "structure_in_HSE06": "One Ni lies on a 6-fold site of Ti, with 6 O at 1.88 to 1.90 Å.", "relaxation_energy_eV": {"HSE06": 1.07, "DD-r²SCAN": 1.06, "HISS": 1.17}, "phonon_energy_meV": {"HSE06": 31, "DD-r²SCAN": 30, "HISS": 34}, "Huang_Rhys_factor": {"HSE06": 29.0, "DD-r²SCAN": 30.0, "HISS": 30.0}}], "electron_capture": {"reaction": "Ni_Ti(+1) + e⁻ → Ni_Ti(0)", "centre": "attractive", "energy_released_eV": {"HSE06": 3.03, "DD-r²SCAN": 3.02, "HISS": 3.28}, "Marcus's_barrier_eV": {"HSE06": 0.86, "DD-r²SCAN": 0.88, "HISS": 0.8}, "emitted_light_eV": {"HSE06": 1.96, "DD-r²SCAN": 1.96, "HISS": 2.11}, "its_width_at_0_K_eV": {"HSE06": 0.47, "DD-r²SCAN": 0.47, "HISS": 0.51}, "doubts_on_the_cross_section": "The coupling along the line is very weak, as it is where symmetry forbids it, so other vibrations, or a band just past the edge, may carry the capture. An attractive centre often captures much faster through its hydrogen-like states.", "direct_multiphonon_cross_section_at_300_K_cm²": {"HSE06": "under 1e-24", "DD-r²SCAN": "under 1e-24", "HISS": "under 1e-24"}, "in_HSE06": {"coupling_eV_per_u½Å": 0.0003, "coupling_taken_at": "Ni_Ti(+1)", "Sommerfeld_factor_at_300_K": 1.1}}, "hole_capture": {"reaction": "Ni_Ti(0) + h⁺ → Ni_Ti(+1)", "centre": "neutral", "energy_released_eV": {"HSE06": 0.39, "DD-r²SCAN": 0.46, "HISS": 0.87}, "barrier_rests_on_an_extended_curve_in": "HSE06, DD-r²SCAN and HISS", "barrier_on_the_curves_eV": {"HISS": 0.04}, "Marcus's_barrier_eV": {"HSE06": 0.11, "DD-r²SCAN": 0.09, "HISS": 0.03}, "absorbed_light_that_frees_the_carrier_eV": {"HSE06": 1.46, "DD-r²SCAN": 1.52, "HISS": 2.05}, "direct_multiphonon_cross_section_at_300_K_cm²": {"HSE06": 7.6e-16, "DD-r²SCAN": 2.6e-15, "HISS": 1.5e-14}, "its_range_among_the_hybrids_in_decades": 1.3, "in_HSE06": {"coupling_eV_per_u½Å": 0.059, "coupling_taken_at": "Ni_Ti(+1)", "Sommerfeld_factor_at_300_K": 1.0, "coefficient_at_300_K_cm³_per_s": 5.5e-09, "cross_section_cm²": {"150 K": 1.1e-16, "450 K": 1.8e-15}, "its_activation_energy_near_300_K_eV": 0.06}}, "agreement_between_methods": {"the_level_lies": {"in the gap's lower half": "HSE06, DD-r²SCAN and HISS"}, "the_lower_barrier_on_the_curves_is": {"the hole's": "HSE06, DD-r²SCAN and HISS"}, "the_electron's_capture_is": {"inverted": "HSE06, DD-r²SCAN and HISS"}, "the_hole's_capture_is": {"not inverted": "HSE06, DD-r²SCAN and HISS"}, "range_of_λ_among_the_hybrids_as_percent_of_its_mean": 17}, "atoms_in_HSE06": {"orbital_that_takes_the_carrier": "By Löwdin's projections at x = 0.5 and one k-point, which can make like atoms differ, it has 70% on O1 (mostly p), and 3% on the half of the atoms that is furthest from the defect.", "bonds_and_near_distances_that_change_most_Å_from_+1_to_0": ["O1–Ti1 2.190 → 1.861", "O7–Ti1 1.804 → 2.051", "Ti3–O8 2.143 → 2.006", "O7–Ti4 2.017 → 1.889", "O9–Ti4 1.878 → 2.004", "Ti2–O1 2.252 → 2.126"], "columns": "atom | place at x = 0, in Å from the defect's middle | move to x = 1, in Å | moments at x = 0 and 1, in μB | Bader charges likewise", "nearest_atoms": ["O1 | 0.88 -0.88 -1.37 | 0.01 0.00 -0.08 | 0.85 0.00 | -0.64 -1.08", "O2 | -0.85 0.85 1.40 | 0.00 0.00 -0.01 | -0.01 0.00 | -1.09 -1.10", "O3 | -1.30 -1.35 -0.04 | -0.01 0.00 0.00 | 0.03 0.00 | -1.09 -1.09", "O4 | -0.85 0.85 -1.44 | 0.01 0.00 -0.01 | 0.01 0.00 | -1.10 -1.10", "O5 | 0.88 -0.88 1.41 | 0.01 0.00 -0.02 | 0.00 0.00 | -1.09 -1.10", "O6 | 1.35 1.31 -0.01 | 0.00 0.01 -0.01 | 0.02 0.00 | -1.10 -1.11", "Ti1 | -0.10 0.11 -3.06 | 0.19 -0.17 0.15 | 0.00 0.00 | 2.44 2.46", "Ti2 | 2.46 -2.48 -1.49 | -0.08 0.08 -0.01 | 0.00 0.00 | 2.42 2.45", "O7 | -0.89 0.90 -4.48 | 0.02 -0.02 0.02 | 0.00 0.00 | -1.20 -1.23", "Ti3 | 2.21 -2.23 -4.43 | 0.06 -0.11 -0.05 | 0.00 0.00 | 2.46 2.46", "Ti4 | 0.03 0.00 -6.03 | -0.03 0.03 0.12 | 0.00 0.00 | 2.45 2.46", "O8 | 3.74 -3.73 -4.45 | -0.01 0.01 -0.02 | 0.00 0.00 | -1.21 -1.23", "O9 | 0.92 -0.91 -7.42 | 0.00 0.00 0.00 | 0.00 0.00 | -1.22 -1.23"]}, "curves_in_HSE06": {"columns": "x | Q in u½Å | the cell's energy in eV above its own minimum, of Ni_Ti(+1) | of Ni_Ti(0). Brackets mark a point that the curve leaves out, as one charge's electrons are changing their state there or before it, and a dash one that wasn't obtained.", "points": ["-1.26 | -4.05 | 2.640 | 5.002", "-0.98 | -3.14 | 1.437 | 3.505", "-0.68 | -2.19 | 0.636 | 2.370", "-0.38 | -1.21 | 0.175 | 1.524", "0.00 | 0.00 | 0.000 | 0.812", "0.25 | 0.80 | 0.064 | 0.479", "0.50 | 1.60 | 0.237 | 0.231", "0.75 | 2.40 | (0.437) | 0.064", "1.00 | 3.20 | (0.395) | 0.000", "1.38 | 4.42 | (0.601) | 0.210", "1.62 | 5.20 | (1.032) | 0.648", "1.86 | 5.97 | (1.827) | 1.450", "2.09 | 6.70 | (3.022) | 2.655"]}, "host_crystal": {"primitive_cell_Å": ["0.0000 0.0000 2.9532", "4.5962 0.0000 0.0000", "0.0000 4.5962 0.0000"], "supercell_matrix": [[3, 0, 2], [-3, 2, 0], [-3, 0, 2]], "nearest_image_Å": 12.8, "means_over_directions_in_r²SCAN": {"optical_permittivity": 7.0, "static_permittivity": 562.0, "mean_longitudinal_optical_phonon_meV": 95}, "masses_of_one_band_and_valley_in_HSE06": {"electron": {"density_of_states": 0.89, "harmonic_mean": 0.84}, "hole": {"density_of_states": 2.6, "harmonic_mean": 2.6}}}, "notes_on_the_results": {"notes_with_values_in_HSE06_unless_they_name_another_method": ["Ni_Ti(+1) is never the lowest charge (a negative U), by at least 0.00 eV: +2 and 0 are equal at 0.39 eV from the valence band's edge.", "In the search for starts Ni_Ti(+1) had another spin within 0.1 eV, so its spin is undecided.", "The search for starts, in HSE06 or r²SCAN, met a state well under its own lowest Ni_Ti(0), at this charge or another, in which the host had rearranged further or another defect had formed. That state wasn't taken as a start.", "In the search for starts Ni_Ti(0) had another spin within 0.1 eV, so its spin is undecided.", "At the other charge's structure Ni_Ti(0) has a lower electronic state than the one whose values are given: by 0.23 eV in HISS (net spin 2 μB).", "In r²SCAN a carrier spread over the cell on relaxing, so there are no values.", "With no defect, this host traps two holes in HSE06 as an O–O bond, and this level is little deeper than that, if at all. "]}, "run_times": ["HSE06 relaxation and search for lower electronic states in our DFT code, 3 runs (144 atoms): 36 to 51 s each on one H100.", "HSE06 in our DFT code: both charges' relaxations, the points of both curves, and the searches for lower electronic states (144 atoms): 259 s on one H100.", "HSE06 relaxation of the perfect supercell, and band edges in the primitive cell, in our DFT code (144 atoms): 18 s on one H200.", "HSE06 electron–phonon couplings with the band edges in our DFT code (144 atoms): 97 s on one H100.", "DD-r²SCAN in our DFT code: both charges' relaxations, the points of both curves, and the searches for lower electronic states (144 atoms): 360 s on one H100.", "DD-r²SCAN relaxation of the perfect supercell, and band edges in the primitive cell, in our DFT code (144 atoms): 30 s on one H200.", "HISS in our DFT code: both charges' relaxations, the points of both curves, and the searches for lower electronic states (144 atoms): 402 s on one H100.", "HISS relaxation of the perfect supercell, and band edges in the primitive cell, in our DFT code (144 atoms): 29 s on one H100.", "r²SCAN in our DFT code: both charges' relaxations, the points of both curves, and the searches for lower electronic states (144 atoms): 1,000 s on 32 vCPUs (AMD EPYC 9755).", "r²SCAN relaxation of the perfect supercell, and band edges in the primitive cell, in our DFT code (144 atoms): 14 s on 32 vCPUs (AMD EPYC)."]}